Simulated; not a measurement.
{"formula": "NdMn6Ge6", "space_group": "P6/mmm", "property": "relaxed structure and formation energy", "method": {"name": "r²SCAN", "program": "our DFT code", "known_error": "On magnetic metals in our tests, it missed measured formation enthalpies by 0.08 eV per atom and volumes by 2% on average. Its competing phases and elements may have used one too. Put on one zero, their energies agreed within 0.13 meV per atom in nine of ten, but about one magnetic run in fifty ended in another state."}, "notes": ["A learned potential took the relaxation's first steps, and DFT finished it. No distortion of lower symmetry was looked for, except any that an order of spins or orbitals brings, so the crystal may be unstable against one.", "The hull is built from a list of measured and predicted phases of these elements, in the same method. Most of those were relaxed by a learned potential and then loosely by DFT, which in a few left the potential's cell as it was.", "The states at the Fermi level are averaged over about 0.1 eV.", "A label such as Ge1 counts that element's sites, in the structure's order.", "The formation energy is relative to double hcp Nd, antiferromagnetic δ-Mn (lower in r²SCAN than its usual form) and diamond Ge.", "Nd is calculated as trivalent, with its 4f electrons held in the core, so their moment and levels are left out. Its PAW file is pslibrary's, regenerated with an added f projector that was set by agreement with VASP.", "Holding 4f in the core leaves false steps in formation energy from one lanthanide to the next. The energy above the hull mostly cancels these steps. A frozen 4f shell overstates the lanthanides' contraction. In our r²SCAN tests against measured cells, insulators' volumes were typically 2% too large with Pr or Nd and 1 to 2% too small with Dy to Tm, against 0.5% too large with Y, La or Lu.", "r²SCAN can give a metal moments that are too large, or that the real one lacks, and can choose the wrong order."], "caution": "Some of these results are doubtful; see the notes after them.", "values": {"formation_energy_eV_per_atom": -0.245, "energy_above_hull_meV_per_atom": 90, "band_gap_eV": 0.0, "states_at_fermi_level_per_eV_per_atom": 0.35, "unenhanced_sommerfeld_coefficient_mJ_per_K2_per_mol_of_atoms": 0.82, "density_g_per_cm3": 7.78, "volume_Å3_per_atom": 14.93, "magnetic_order_without_4f_moments": "antiferromagnetic", "kind_of_order_is_decided_in_this_method": false, "net_moment_without_4f_moments_μB_per_formula_unit": 0.0, "dimensions_of_bonding": 3, "is_polar": false, "nearest_neighbours_Å": {"Ge–Ge": 2.5, "Mn–Ge": 2.52, "Nd–Ge": 2.85}, "neighbours": {"Nd": "8 Ge (2 at 2.85 and 6 at 3.02 Å) and 12 Mn at 3.34 Å", "Mn": "6 Ge (2 at 2.52, 2 at 2.57 and 2 at 2.73 Å), 4 Mn at 2.61 Å and 2 Nd at 3.34 Å", "Ge1": "6 Mn at 2.57 Å, 3 Ge at 3.02 Å and 3 Nd at 3.02 Å", "Ge2": "6 Mn at 2.52 Å and 3 Ge at 3.02 Å", "Ge3": "1 Ge at 2.50 Å, 6 Mn at 2.73 Å and 1 Nd at 2.85 Å"}, "lowest_mixture_of_other_formulas": [{"formula": "Mn5Ge3", "space_group": "P6_3/mcm", "share_of_atoms": 0.492, "formation_energy_eV_per_atom": -0.193, "structure_is_from": "the Materials Project"}, {"formula": "NdMn2Ge2", "space_group": "I4/mmm", "share_of_atoms": 0.385, "formation_energy_eV_per_atom": -0.623, "structure_is_from": "the Materials Project"}, {"formula": "Ge", "share_of_atoms": 0.123}], "energy_above_that_mixture_meV_per_atom": 90}, "structure": {"cell": {"a": 5.229, "c": 8.199}, "sites": [["Nd", "1a", 0, 0, 0], ["Mn", "6i", 0.5, 0, 0.2532], ["Ge", "2c", "1/3", "2/3", 0], ["Ge", "2d", "1/3", "2/3", 0.5], ["Ge", "2e", 0, 0, 0.3476]], "relaxed_in": "r²SCAN", "before_relaxation": {"source": "a calculated one from the Materials Project", "space_group": "P6/mmm", "cell": {"a": 5.227, "c": 8.178}, "sites": [["Nd", "1a", 0, 0, 0], ["Mn", "6i", 0.5, 0, 0.2523], ["Ge", "2c", "1/3", "2/3", 0], ["Ge", "2d", "1/3", "2/3", 0.5], ["Ge", "2e", 0, 0, 0.3476]]}}, "notes_on_the_results": {"notes": ["Another structure of this formula, one from the Materials Project in space group P6/mmm too, lies 2 meV per atom above the crystal, which counts as a tie, and its volume is about 12% larger.", "The magnetic order is undecided, since the lowest states are too close to rank with confidence."]}, "run_times": {"relaxation_and_ground_state": ["The learned potential PET-OMat, first guess at the structure, which DFT may not use (13 atoms): 8 s on 4 vCPUs (AMD EPYC).", "Our DFT code, r²SCAN single point, 15 runs: from 14 s (13 atoms, 75 k-points, spin-polarised) to 2.1 min (13 atoms, 320 k-points, spin-polarised, light settings) on 4 vCPUs, summing to 12 min.", "Our DFT code, r²SCAN single point, 11 runs (spin-polarised): from 8 s (13 atoms, 320 k-points, light settings) to 50 s (13 atoms, 600 k-points) on 16 vCPUs, summing to 4.2 min.", "Our DFT code, r²SCAN single point (26 atoms, 192 k-points, spin-polarised, light settings): 3 s on one H100 GPU.", "Our DFT code, r²SCAN relaxation, 4 runs (spin-polarised): from 28 s (13 atoms, 180 k-points, 5 steps) to 3.0 min (26 atoms, 147 k-points, 5 steps) on 4 vCPUs, summing to 6.1 min.", "Our DFT code, r²SCAN relaxation (13 atoms, 245 k-points, spin-polarised, 12 steps): 9 s on one H100 GPU.", "Our DFT code, r²SCAN relaxation (13 atoms, 245 k-points, spin-polarised, 9 steps): 20 s on 16 vCPUs (AMD EPYC).", "Our DFT code, r²SCAN single point with band energies (26 atoms, 300 k-points, bands at 78 k-points, spin-polarised): 5 s on one H100 GPU.", "Together these used 2.4 vCPU-hours and 17 s of an H100."]}}